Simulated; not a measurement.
{"material": "amorphous Ti₀.₇Al₀.₃O₁.₈₅ on Si₃Ge", "family": "amorphous insulators on silicon, germanium and other cubic channels", "design": {"channel": "Si3Ge", "host": "Ti", "guest": "Al", "share": 0.3, "nitrogen": 0}, "what": "one periodic stack of amorphous Ti₀.₇Al₀.₃O₁.₈₅ and Si₃Ge(001), with two interfaces", "formula": "Al12Ti28Ge24O90Si64", "method": "A stack is periodic, with two abrupt interfaces on Si₃Ge(001), and has no native oxide, interlayer, hydrogen or fixed charge. The insulator has just enough extra anions to take the electrons of the faces' cut bonds. The channel is an unstrained, ordered cell of eight atoms, and not a random alloy. The insulator was melted and quenched between the faces by the learned potential PET-MAD, with every mass set to 25 u, under restraints that keep the channel whole, its back bonds free of anions, the anions apart and the film unpolarised. Then r²SCAN relaxed it for up to about eight steps at one k-point, with the channel's inner planes held, and lined up the two sides by the potentials at their atoms. The insulator's edges are medians over 6 cells of the glass alone, which PET-MAD quenched and r²SCAN relaxed. They are from PBE0 with 1/ε∞ of exact exchange, in one snapshot of PET-MAD's zero-point and 300 K vibrations. The channel's edges are HSE06's at r²SCAN's lattice, with the valence edge raised as spin–orbit coupling raises r²SCAN's. The code is our DFT code, but for the channel's lattice and spin–orbit shift and the glass's ε∞, which are VASP's.", "check_against_measurements": {"summary": "This method failed its check, against internal photoemission from one group on 12 channels and photoemission from seven groups on silicon. Between channels, a change in the insulator's conduction edge over the channel's valence edge was 0.68 eV off (root mean square), where 0.5 was allowed and predicting no change gives 0.70. A change of insulator was 0.69 eV off for electrons, against 0.64, and 0.87 for holes, against 0.92. Without silica, both were about twice as far off as predicting no change. Against internal photoemission, the conduction edges of insulators other than silica lay 0.5 eV too low on silicon, on average, and 0.5 eV too high on germanium. Barriers for holes were 0.7 eV too high on average, and Al₂O₃'s and HfO₂'s on silicon 0.9 to 2.3 eV too high. Nine of the alloy channels weren't compared, SiGe among them. The channel's gap, which the barrier for electrons subtracts, is unchecked, as are the density, the permittivity and the bonds.", "properties": {}}, "caveats": ["The potential feels no long-range field, and it sets where the ions near the interface end up, and so the interface's dipole. Melting eight pairs again in r²SCAN moved their mean barriers by up to 0.7 eV, and the standard errors leave that out.", "A stack has a gap if r²SCAN gives it over 0.3 eV at its one k-point. The others are averaged in, and the mean is unsound if they are the majority.", "By our own rule, a cell is partly crystallised if its cations' strongest Bragg peak is over half a perfect crystal's. Glassy ones have 0.15 to 0.4 of it, and some lie between.", "The hybrid's gaps of these glasses can miss those of real films by about 2 eV either way. Silica's is 9.9 eV against a measured 8.9 (Afanas'ev and Stesmans, 2000)."], "against_photoemission": "This very pair wasn't compared. In the check's TiO₂ on Si, the barrier for holes is 1.13 eV above one group's measured value. This design may miss by another amount.", "this_stack": {"electron_barrier_ev": null, "hole_barrier_ev": null, "r2scan_gap_at_one_k_point_ev": 0.044}, "mean_of_all_stacks": {"electron_barrier_ev": null, "hole_barrier_ev": null, "percent_with_a_gap": 20.0}, "partly_crystallised": false, "strongest_bragg_peak_of_the_cations": 0.243, "mean_atom_of_the_channel_faces": {"bonds_to_insulator_anions": 2.062, "bonds_to_insulator_cations": 0.0, "bonds_along_the_face": 0.0, "share_with_under_four_bonds": 0.0}, "largest_force_left_ev_angstrom": 0.137, "quench_ps": 13.8, "structure_from_learned_potential": {"lattice_angstrom": [[10.99, 0.0, 0.0], [0.0, 10.99, 0.0], [0.0, 0.0, 30.574]], "sites_fractional": [["Si", 0.973, 0.9903, 0.4464], ["Si", 0.2738, 0.266, 0.4538], ["Si", 0.9883, 0.4849, 0.452], ["Si", 0.268, 0.7705, 0.4503], ["Si", 0.4788, 0.9737, 0.4556], ["Si", 0.7886, 0.2736, 0.4497], ["Si", 0.4698, 0.4815, 0.4477], ["Si", 0.7821, 0.7676, 0.4476], ["Ge", 0.1262, 0.3686, 0.408], ["Si", 0.3826, 0.1247, 0.4093], ["Ge", 0.1251, 0.8787, 0.4067], ["Si", 0.3713, 0.6276, 0.4041], ["Ge", 0.6252, 0.3712, 0.4094], ["Si", 0.8773, 0.1324, 0.4008], ["Ge", 0.6224, 0.8696, 0.4087], ["Si", 0.8851, 0.6233, 0.4048], ["Si", 0.0047, 0.252, 0.3585], ["Ge", 0.2531, 0.0054, 0.3612], ["Si", 0.0032, 0.7516, 0.3598], ["Ge", 0.2467, 0.4993, 0.3601], ["Si", 0.5022, 0.2475, 0.3616], ["Ge", 0.7457, 0.9999, 0.3602], ["Si", 0.5001, 0.7485, 0.3602], ["Ge", 0.7495, 0.501, 0.3612], ["Si", 0.1236, 0.1264, 0.3145], ["Si", 0.3764, 0.3736, 0.3145], ["Si", 0.1236, 0.6264, 0.3145], ["Si", 0.3764, 0.8736, 0.3145], ["Si", 0.6236, 0.1264, 0.3145], ["Si", 0.8764, 0.3736, 0.3145], ["Si", 0.6236, 0.6264, 0.3145], ["Si", 0.8764, 0.8736, 0.3145], ["Si", 0.9986, 0.0014, 0.2706], ["Si", 0.2514, 0.2486, 0.2706], ["Si", 0.9986, 0.5014, 0.2706], ["Si", 0.2514, 0.7486, 0.2706], ["Si", 0.4986, 0.0014, 0.2706], ["Si", 0.7514, 0.2486, 0.2706], ["Si", 0.4986, 0.5014, 0.2706], ["Si", 0.7514, 0.7486, 0.2706], ["Ge", 0.1236, 0.3736, 0.2257], ["Si", 0.3764, 0.1264, 0.2257], ["Ge", 0.1236, 0.8736, 0.2257], ["Si", 0.3764, 0.6264, 0.2257], ["Ge", 0.6236, 0.3736, 0.2257], ["Si", 0.8764, 0.1264, 0.2257], ["Ge", 0.6236, 0.8736, 0.2257], ["Si", 0.8764, 0.6264, 0.2257], ["Si", 0.9986, 0.2486, 0.1797], ["Ge", 0.2514, 0.0014, 0.1797], ["Si", 0.9986, 0.7486, 0.1797], ["Ge", 0.2514, 0.5014, 0.1797], ["Si", 0.4986, 0.2486, 0.1797], ["Ge", 0.7514, 0.0014, 0.1797], ["Si", 0.4986, 0.7486, 0.1797], ["Ge", 0.7514, 0.5014, 0.1797], ["Si", 0.1236, 0.1264, 0.1348], ["Si", 0.3764, 0.3736, 0.1348], ["Si", 0.1236, 0.6264, 0.1348], ["Si", 0.3764, 0.8736, 0.1348], ["Si", 0.6236, 0.1264, 0.1348], ["Si", 0.8764, 0.3736, 0.1348], ["Si", 0.6236, 0.6264, 0.1348], ["Si", 0.8764, 0.8736, 0.1348], ["Si", 0.999, 0.9998, 0.0894], ["Si", 0.2461, 0.2563, 0.0899], ["Si", 0.0054, 0.494, 0.09], ["Si", 0.2522, 0.754, 0.0893], ["Si", 0.4942, 0.0023, 0.0929], ["Si", 0.7556, 0.2513, 0.0896], ["Si", 0.4984, 0.5023, 0.0901], ["Si", 0.7562, 0.7475, 0.0918], ["Ge", 0.1107, 0.3593, 0.0392], ["Si", 0.3805, 0.1353, 0.0487], ["Ge", 0.1235, 0.8757, 0.042], ["Si", 0.3827, 0.635, 0.0449], ["Ge", 0.627, 0.3769, 0.0456], ["Si", 0.8858, 0.132, 0.0437], ["Ge", 0.6179, 0.8699, 0.0523], ["Si", 0.8854, 0.6261, 0.0475], ["Si", 0.0011, 0.1605, 0.9777], ["Ge", 0.2422, 0.0329, 0.9999], ["Si", 0.0262, 0.7192, 0.9997], ["Ge", 0.2422, 0.5171, 0.0012], ["Si", 0.5202, 0.2337, 0.0024], ["Ge", 0.7196, 0.0197, 0.0088], ["Si", 0.5313, 0.7365, 0.0004], ["Ge", 0.7409, 0.5228, 0.001], ["O", 0.5936, 0.0159, 0.8857], ["Ti", 0.9046, 0.5873, 0.6177], ["Ti", 0.3967, 0.2671, 0.6029], ["O", 0.2073, 0.7231, 0.4942], ["Ti", 0.1411, 0.6262, 0.5392], ["Al", 0.8546, 0.3639, 0.918], ["O", 0.465, 0.3306, 0.6549], ["O", 0.2637, 0.1574, 0.7879], ["O", 0.4619, 0.8401, 0.7268], ["Al", 0.8966, 0.2842, 0.7966], ["Ti", 0.3869, 0.3844, 0.916], ["O", 0.6802, 0.0037, 0.7372], ["O", 0.7716, 0.8051, 0.8959], ["O", 0.5262, 0.008, 0.5047], ["O", 0.2773, 0.5429, 0.551], ["O", 0.6934, 0.5978, 0.8331], ["O", 0.9647, 0.2875, 0.6493], ["O", 0.512, 0.5467, 0.4928], ["O", 0.133, 0.6411, 0.7557], ["Ti", 0.8914, 0.9071, 0.9318], ["Al", 0.8204, 0.312, 0.6277], ["O", 0.8017, 0.4625, 0.6161], ["Ti", 0.5917, 0.9009, 0.7687], ["Ti", 0.7654, 0.8103, 0.5496], ["O", 0.5041, 0.8234, 0.9584], ["O", 0.5827, 0.7109, 0.6622], ["O", 0.7125, 0.2825, 0.6716], ["O", 0.3908, 0.0825, 0.7078], ["O", 0.589, 0.2224, 0.7359], ["O", 0.324, 0.0081, 0.8599], ["Ti", 0.7568, 0.7568, 0.8394], ["O", 0.6353, 0.72, 0.761], ["O", 0.9119, 0.7443, 0.823], ["O", 0.9729, 0.6149, 0.6725], ["Ti", 0.9794, 0.0504, 0.855], ["O", 0.1331, 0.3115, 0.7224], ["Ti", 0.7573, 0.0466, 0.614], ["O", 0.0597, 0.0628, 0.6999], ["O", 0.6046, 0.0125, 0.6129], ["O", 0.955, 0.7704, 0.9576], ["Ti", 0.2269, 0.8886, 0.5983], ["O", 0.935, 0.2534, 0.9465], ["O", 0.6286, 0.4994, 0.7201], ["O", 0.5555, 0.7442, 0.8746], ["Al", 0.5298, 0.5956, 0.8501], ["O", 0.8608, 0.569, 0.7552], ["O", 0.2254, 0.3651, 0.8897], ["Al", 0.6141, 0.7015, 0.6078], ["O", 0.4139, 0.1147, 0.5822], ["O", 0.4662, 0.0223, 0.7944], ["O", 0.1094, 0.1258, 0.8761], ["O", 0.0501, 0.5424, 0.4942], ["O", 0.2265, 0.2101, 0.4999], ["O", 0.2335, 0.2794, 0.5958], ["O", 0.8813, 0.2249, 0.7404], ["Ti", 0.7414, 0.1471, 0.7153], ["Ti", 0.1074, 0.4292, 0.8558], ["O", 0.2348, 0.9255, 0.7483], ["Ti", 0.5742, 0.3529, 0.6965], ["O", 0.8795, 0.3859, 0.4629], ["O", 0.9666, 0.4216, 0.8816], ["O", 0.1533, 0.1597, 0.9714], ["O", 0.4056, 0.5788, 0.7333], ["Al", 0.6296, 0.3556, 0.844], ["Ti", 0.2397, 0.9931, 0.808], ["O", 0.8278, 0.9696, 0.5628], ["O", 0.0126, 0.8932, 0.8811], ["O", 0.3799, 0.3272, 0.7522], ["Al", 0.0513, 0.7642, 0.8496], ["O", 0.7748, 0.1944, 0.4951], ["O", 0.7575, 0.7279, 0.4987], ["O", 0.5165, 0.4532, 0.8826], ["O", 0.988, 0.0527, 0.4947], ["Ti", 0.713, 0.5266, 0.7749], ["O", 0.9686, 0.8234, 0.7283], ["Ti", 0.2584, 0.1168, 0.9065], ["O", 0.0619, 0.0067, 0.7983], ["Al", 0.4021, 0.4764, 0.7784], ["Al", 0.4768, 0.0895, 0.8536], ["O", 0.9999, 0.2312, 0.5516], ["Ti", 0.6088, 0.8607, 0.9128], ["Ti", 0.4406, 0.5131, 0.5462], ["O", 0.4504, 0.298, 0.9623], ["O", 0.7856, 0.1944, 0.5891], ["Ti", 0.0673, 0.9477, 0.7399], ["O", 0.63, 0.6359, 0.9847], ["O", 0.3702, 0.3775, 0.4633], ["O", 0.7354, 0.2952, 0.8863], ["O", 0.7969, 0.4758, 0.9511], ["O", 0.8121, 0.0669, 0.6699], ["O", 0.7372, 0.929, 0.9597], ["O", 0.8725, 0.8836, 0.456], ["Ti", 0.2283, 0.6465, 0.8051], ["O", 0.142, 0.763, 0.5786], ["O", 0.9744, 0.0169, 0.9652], ["Ti", 0.8839, 0.1305, 0.5331], ["O", 0.4634, 0.3544, 0.5604], ["O", 0.6106, 0.8233, 0.5663], ["O", 0.013, 0.5675, 0.5776], ["O", 0.2463, 0.454, 0.8006], ["O", 0.8572, 0.1522, 0.8256], ["O", 0.3924, 0.6225, 0.819], ["Ti", 0.1599, 0.1835, 0.555], ["Ti", 0.5277, 0.6781, 0.7165], ["O", 0.1576, 0.0315, 0.577], ["O", 0.5913, 0.1984, 0.8352], ["O", 0.3047, 0.0051, 0.9464], ["O", 0.0535, 0.3233, 0.8061], ["O", 0.5279, 0.5895, 0.5852], ["O", 0.6154, 0.1301, 0.986], ["O", 0.3924, 0.2025, 0.888], ["O", 0.1317, 0.6278, 0.9831], ["O", 0.783, 0.707, 0.5975], ["O", 0.3266, 0.5009, 0.9505], ["O", 0.692, 0.896, 0.8152], ["Al", 0.343, 0.9285, 0.7035], ["O", 0.1178, 0.61, 0.851], ["Ti", 0.9845, 0.6566, 0.7289], ["Ti", 0.4274, 0.1622, 0.7551], ["Ti", 0.0176, 0.2253, 0.6984], ["O", 0.3723, 0.8719, 0.4618], ["O", 0.2664, 0.889, 0.6565], ["O", 0.1903, 0.8101, 0.8222], ["Ti", 0.4946, 0.9792, 0.5637], ["Al", 0.2032, 0.312, 0.7738], ["O", 0.7653, 0.3795, 0.8021], ["Al", 0.7266, 0.1364, 0.8668], ["O", 0.3748, 0.8744, 0.5707], ["O", 0.5482, 0.4534, 0.8032], ["O", 0.8437, 0.0461, 0.8927]]}, "structure_after_r2scan": {"lattice_angstrom": [[10.99, 0.0, 0.0], [0.0, 10.99, 0.0], [0.0, 0.0, 30.574]], "sites_fractional": [["Si", 0.9706, 0.9876, 0.4458], ["Si", 0.2736, 0.2643, 0.4519], ["Si", 0.9868, 0.4823, 0.4499], ["Si", 0.2666, 0.7694, 0.4491], ["Si", 0.4779, 0.9699, 0.4541], ["Si", 0.788, 0.2728, 0.4483], ["Si", 0.4674, 0.4802, 0.4467], ["Si", 0.781, 0.7663, 0.446], ["Ge", 0.1253, 0.3664, 0.4072], ["Si", 0.3838, 0.1237, 0.409], ["Ge", 0.1235, 0.8778, 0.4065], ["Si", 0.3698, 0.6266, 0.4037], ["Ge", 0.6236, 0.3707, 0.4094], ["Si", 0.8771, 0.131, 0.4006], ["Ge", 0.6211, 0.8674, 0.4078], ["Si", 0.8847, 0.6225, 0.4041], ["Si", 0.0036, 0.2505, 0.3578], ["Ge", 0.2531, 0.0049, 0.3608], ["Si", 0.0021, 0.751, 0.3593], ["Ge", 0.2463, 0.4983, 0.3593], ["Si", 0.5019, 0.247, 0.3609], ["Ge", 0.7456, 0.9991, 0.3598], ["Si", 0.4983, 0.7468, 0.3594], ["Ge", 0.749, 0.5003, 0.3607], ["Si", 0.1236, 0.1264, 0.3145], ["Si", 0.3764, 0.3736, 0.3145], ["Si", 0.1236, 0.6264, 0.3145], ["Si", 0.3764, 0.8736, 0.3145], ["Si", 0.6236, 0.1264, 0.3145], ["Si", 0.8764, 0.3736, 0.3145], ["Si", 0.6236, 0.6264, 0.3145], ["Si", 0.8764, 0.8736, 0.3145], ["Si", 0.9986, 0.0014, 0.2706], ["Si", 0.2514, 0.2486, 0.2706], ["Si", 0.9986, 0.5014, 0.2706], ["Si", 0.2514, 0.7486, 0.2706], ["Si", 0.4986, 0.0014, 0.2706], ["Si", 0.7514, 0.2486, 0.2706], ["Si", 0.4986, 0.5014, 0.2706], ["Si", 0.7514, 0.7486, 0.2706], ["Ge", 0.1236, 0.3736, 0.2257], ["Si", 0.3764, 0.1264, 0.2257], ["Ge", 0.1236, 0.8736, 0.2257], ["Si", 0.3764, 0.6264, 0.2257], ["Ge", 0.6236, 0.3736, 0.2257], ["Si", 0.8764, 0.1264, 0.2257], ["Ge", 0.6236, 0.8736, 0.2257], ["Si", 0.8764, 0.6264, 0.2257], ["Si", 0.9986, 0.2486, 0.1797], ["Ge", 0.2514, 0.0014, 0.1797], ["Si", 0.9986, 0.7486, 0.1797], ["Ge", 0.2514, 0.5014, 0.1797], ["Si", 0.4986, 0.2486, 0.1797], ["Ge", 0.7514, 0.0014, 0.1797], ["Si", 0.4986, 0.7486, 0.1797], ["Ge", 0.7514, 0.5014, 0.1797], ["Si", 0.1236, 0.1264, 0.1348], ["Si", 0.3764, 0.3736, 0.1348], ["Si", 0.1236, 0.6264, 0.1348], ["Si", 0.3764, 0.8736, 0.1348], ["Si", 0.6236, 0.1264, 0.1348], ["Si", 0.8764, 0.3736, 0.1348], ["Si", 0.6236, 0.6264, 0.1348], ["Si", 0.8764, 0.8736, 0.1348], ["Si", 0.9986, 0.9977, 0.0894], ["Si", 0.2449, 0.2567, 0.0901], ["Si", 0.001, 0.4985, 0.0909], ["Si", 0.2517, 0.7521, 0.0882], ["Si", 0.4923, 0.0025, 0.0927], ["Si", 0.7499, 0.2531, 0.0901], ["Si", 0.4971, 0.5016, 0.0895], ["Si", 0.754, 0.7483, 0.0919], ["Ge", 0.1052, 0.3603, 0.0414], ["Si", 0.3753, 0.1329, 0.0479], ["Ge", 0.1219, 0.873, 0.04], ["Si", 0.376, 0.626, 0.0426], ["Ge", 0.6224, 0.3755, 0.044], ["Si", 0.8703, 0.123, 0.0467], ["Ge", 0.6093, 0.8632, 0.0523], ["Si", 0.8797, 0.6249, 0.0471], ["Si", 0.976, 0.1478, 0.9823], ["Ge", 0.2293, 0.0408, 0.9996], ["Si", 0.022, 0.7139, 0.9997], ["Ge", 0.2333, 0.5077, 0.9992], ["Si", 0.5165, 0.2276, 0.0022], ["Ge", 0.7104, 0.0105, 0.0091], ["Si", 0.5242, 0.7297, 0.0007], ["Ge", 0.7378, 0.5208, 0.9999], ["O", 0.5891, 0.0026, 0.8833], ["Ti", 0.9002, 0.5705, 0.6144], ["Ti", 0.3886, 0.2586, 0.5983], ["O", 0.2064, 0.722, 0.4935], ["Ti", 0.1397, 0.6219, 0.5366], ["Al", 0.8413, 0.3502, 0.919], ["O", 0.453, 0.3164, 0.6515], ["O", 0.2523, 0.1386, 0.7846], ["O", 0.4518, 0.8231, 0.7258], ["Al", 0.8853, 0.2698, 0.7938], ["Ti", 0.3819, 0.3632, 0.9136], ["O", 0.679, 0.982, 0.7343], ["O", 0.7596, 0.7904, 0.8969], ["O", 0.5278, 0.9996, 0.5039], ["O", 0.2751, 0.5393, 0.5502], ["O", 0.6722, 0.5798, 0.8317], ["O", 0.954, 0.2691, 0.6482], ["O", 0.5097, 0.546, 0.4919], ["O", 0.1218, 0.612, 0.7561], ["Ti", 0.8836, 0.8958, 0.9313], ["Al", 0.8115, 0.2974, 0.626], ["O", 0.7968, 0.4463, 0.6115], ["Ti", 0.585, 0.8846, 0.7658], ["Ti", 0.7618, 0.7995, 0.5481], ["O", 0.4946, 0.8186, 0.9586], ["O", 0.5764, 0.6967, 0.6609], ["O", 0.7017, 0.2667, 0.669], ["O", 0.3742, 0.0623, 0.7047], ["O", 0.5764, 0.1997, 0.7314], ["O", 0.3256, 0.9974, 0.8534], ["Ti", 0.7429, 0.7337, 0.8414], ["O", 0.6229, 0.6917, 0.758], ["O", 0.8966, 0.7075, 0.8253], ["O", 0.9711, 0.5826, 0.6695], ["Ti", 0.9608, 0.0208, 0.8478], ["O", 0.1176, 0.2915, 0.7216], ["Ti", 0.7499, 0.0328, 0.6116], ["O", 0.0482, 0.0404, 0.6961], ["O", 0.5961, 0.0048, 0.6118], ["O", 0.9475, 0.7605, 0.9572], ["Ti", 0.2196, 0.8801, 0.5971], ["O", 0.9177, 0.2409, 0.9488], ["O", 0.6167, 0.4794, 0.7164], ["O", 0.5454, 0.7327, 0.8753], ["Al", 0.515, 0.5867, 0.8518], ["O", 0.8463, 0.5495, 0.7511], ["O", 0.2084, 0.3079, 0.8891], ["Al", 0.6123, 0.6883, 0.6068], ["O", 0.409, 0.1062, 0.5786], ["O", 0.4763, 0.0113, 0.7893], ["O", 0.1122, 0.0823, 0.8574], ["O", 0.0507, 0.5392, 0.4921], ["O", 0.2229, 0.2053, 0.4974], ["O", 0.2261, 0.2718, 0.591], ["O", 0.8691, 0.2071, 0.7384], ["Ti", 0.7301, 0.1296, 0.7126], ["Ti", 0.0969, 0.4003, 0.8555], ["O", 0.2196, 0.9069, 0.7486], ["Ti", 0.561, 0.3334, 0.6937], ["O", 0.8784, 0.3843, 0.4625], ["O", 0.9588, 0.3971, 0.8817], ["O", 0.1217, 0.1638, 0.991], ["O", 0.3929, 0.56, 0.7316], ["Al", 0.6244, 0.3414, 0.8402], ["Ti", 0.2087, 0.9766, 0.81], ["O", 0.8224, 0.9578, 0.5607], ["O", 0.9941, 0.8697, 0.8782], ["O", 0.3674, 0.3087, 0.7481], ["Al", 0.0364, 0.7349, 0.8504], ["O", 0.7727, 0.1923, 0.4938], ["O", 0.7524, 0.7216, 0.4969], ["O", 0.5044, 0.4399, 0.8795], ["O", 0.989, 0.0493, 0.4944], ["Ti", 0.696, 0.5141, 0.7713], ["O", 0.9594, 0.7906, 0.7225], ["Ti", 0.2528, 0.126, 0.8919], ["O", 0.0252, 0.9724, 0.7909], ["Al", 0.3938, 0.4553, 0.7761], ["Al", 0.4792, 0.0747, 0.8481], ["O", 0.9928, 0.2259, 0.5512], ["Ti", 0.6009, 0.8525, 0.9135], ["Ti", 0.4377, 0.5059, 0.5441], ["O", 0.4515, 0.2874, 0.9594], ["O", 0.7775, 0.1807, 0.5872], ["Ti", 0.0543, 0.9195, 0.7344], ["O", 0.6266, 0.6344, 0.9833], ["O", 0.3663, 0.3782, 0.4633], ["O", 0.726, 0.2837, 0.8854], ["O", 0.7878, 0.4707, 0.949], ["O", 0.8054, 0.0515, 0.6673], ["O", 0.7289, 0.9228, 0.9586], ["O", 0.8703, 0.8816, 0.4572], ["Ti", 0.2171, 0.6236, 0.805], ["O", 0.1317, 0.7589, 0.5766], ["O", 0.9667, 0.0075, 0.9634], ["Ti", 0.8791, 0.1245, 0.5315], ["O", 0.4585, 0.3453, 0.5565], ["O", 0.6076, 0.8117, 0.5661], ["O", 0.0094, 0.5589, 0.5748], ["O", 0.242, 0.4284, 0.8015], ["O", 0.848, 0.1381, 0.8233], ["O", 0.3835, 0.6035, 0.8176], ["Ti", 0.152, 0.1743, 0.5514], ["Ti", 0.5138, 0.6599, 0.7139], ["O", 0.1535, 0.0239, 0.5757], ["O", 0.5952, 0.1824, 0.8311], ["O", 0.2691, 0.0468, 0.9416], ["O", 0.0426, 0.3084, 0.8048], ["O", 0.527, 0.576, 0.5841], ["O", 0.6121, 0.1246, 0.9855], ["O", 0.4014, 0.1961, 0.8792], ["O", 0.1252, 0.6212, 0.9817], ["O", 0.7805, 0.6956, 0.5964], ["O", 0.3031, 0.4753, 0.9455], ["O", 0.6858, 0.868, 0.812], ["Al", 0.3275, 0.9083, 0.7038], ["O", 0.1088, 0.5812, 0.8516], ["Ti", 0.9769, 0.6261, 0.7256], ["Ti", 0.411, 0.1415, 0.7517], ["Ti", 0.0054, 0.2027, 0.6968], ["O", 0.3689, 0.8718, 0.4618], ["O", 0.2519, 0.8703, 0.6562], ["O", 0.1731, 0.7845, 0.8226], ["Ti", 0.4893, 0.9686, 0.562], ["Al", 0.196, 0.2927, 0.7714], ["O", 0.7595, 0.3688, 0.8007], ["Al", 0.721, 0.1257, 0.8657], ["O", 0.369, 0.8645, 0.5702], ["O", 0.5402, 0.4257, 0.7977], ["O", 0.8364, 0.0307, 0.8897]]}, "definitions": "The barrier for holes is the channel's valence edge less the insulator's, and that for electrons is the insulator's conduction edge less the channel's. By our own rule, the glass's valence edge passes over one filled level for every 20 anions, which in oxides usually puts it 0.2 to 0.7 eV under the highest, and with nitrogen can put it further. Its conduction edge passes over up to as many empty levels that are spread over fewer than ten atoms.", "notes_on_the_results": {"why_null": "Most of this design's stacks have no gap, so charge can cross their interfaces and pin the line-up. The mean barriers are left null, as are those of each stack with no gap."}, "run_times": ["r²SCAN and HSE06 on the channel's crystal in our DFT code (8 atoms): 120 s on 16 vCPUs (Intel Xeon).", "melt, quench and vibrations of the glass with PET-MAD, 6 runs (114 atoms): 1,011 to 3,259 s each on 4 vCPUs (AMD EPYC, Intel Xeon).", "r²SCAN relaxation of the glass in our DFT code, 6 runs (114 atoms): 155 to 1,145 s each on 16 vCPUs (AMD EPYC, Intel Xeon).", "levels of the glass in our DFT code, once with HSE06 and twice with dielectric-dependent PBE0, 6 runs (114 atoms): 428 to 789 s each on 16 vCPUs (AMD EPYC, Intel Xeon).", "melt and quench of the insulator on the channel with PET-MAD, 10 runs (218 atoms): 597 to 5,434 s each on 16 vCPUs (AMD EPYC, Intel Xeon).", "r²SCAN relaxation of the stack in our DFT code, 10 runs (218 atoms): 135 to 480 s each on 16 vCPUs (AMD EPYC, Intel Xeon)."]}